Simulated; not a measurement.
{"material": "YPt₂ on AlGaAs₂(110)", "family": "metallic compounds on III–V and II–VI semiconductors", "design": {"semiconductor": "AlGaAs2", "face": "(110)", "contact": "YPt2"}, "name": "YPt₂ on AlGaAs₂(110)", "semiconductor": "AlGaAs2", "semiconductor_face": "(110)", "contact": "YPt2", "contact_structure": "relaxed from COD 2310882", "contact_space_group": "Fd-3m", "spin": "none, so any magnetic order is left out", "terminating_element": null, "segregated_element": null, "method": "Periodic cells of alternating semiconductor and contact, each with two interfaces and its own orientation of the contact, which takes the strain. The learned potential PET-MAD chose each cell's endings and arrangement. Our DFT code then relaxed all but the semiconductor's middle in r²SCAN (PAW, 480 eV). A barrier joins r²SCAN's Fermi level to the bulk's HSE06 band edges through the electrostatic potential in that middle, with spin–orbit coupling in the valence edge. It and the interface energy are means of the cell's two interfaces. The interface energy is against the bulk semiconductor and the strained contact, whose strain energy is the learned potential's, at the chemical potentials given, which are in the middle of any range that is left free, and against the pure element for any added atoms. That with no reservoir has each cell at the potentials that favour it least, of those that the two crystals allow with the difference between the two mixed elements held as given. A relaxation has settled once its forces are under 0.12 eV/Å and the next step promises under 0.03 eV, or once they are under 0.35 eV/Å and two steps have gained under 0.03 eV.", "check_against_measurements": {"summary": "This method failed its comparison with measurements on such contacts. Against 47 published barriers of cleanly laid contacts on III–V crystals, nearly all pure metals and two on an antimony-covered face, it was 0.30 eV off (root mean square), and 0.19 eV too low on average. The difference between two contacts on one crystal was 0.22 eV off, which is worse than the 0.17 eV of predicting none, though the difference between two semiconductors under one metal did beat that. These compounds, the ordered alloys and interface energies are unchecked. So these values are this method's, and aren't known to be a real contact's.", "properties": {}}, "notes": ["arsenic's chemical potential is against its layers as r²SCAN relaxed them, which lie much further apart than in grey arsenic", "every interface is clean and at 0 K; the search lets the outer 3 to 4 Å of each crystal mix, which for a reactive metal can take up most or all of the contact, as that may be only 11 Å thick", "the search is short and can miss the lowest arrangement, and the barriers have no image lowering or band bending", "the k-mesh is shifted to leave out the zone's centre, so states at a band's very edge aren't sampled; a negative barrier means that the Fermi level lies in the band, and its size is rough", "VASP supplied the band edges' small steps from the k-mesh to the true extrema, and the spin–orbit shift", "the two mixed elements' chemical potentials differ as the energies of formation of AlAs and GaAs do, or as nearly as the contact allows", "AlGaAs₂ is an ordered crystal, which stands for the alloy with equal parts", "a parent compound's calculated gap is 0.2 to 0.4 eV too narrow, so this crystal's is probably narrower than the real alloy's"], "caution": "Some of these results are doubtful; see the notes after them.", "electron_barrier_eV": 0.91, "hole_barrier_eV": 0.83, "hse06_band_gap_eV": 1.74, "interface_energy_J_per_m2": 0.47, "interface_energy_with_no_reservoir_J_per_m2": 1.01, "values_are": "means over the cells", "cells_without_a_result": 0, "barrier_standard_error_eV": 0.08, "barrier_standard_error_is": "from the 0.14 eV by which such a contact's cells usually scatter", "chemical_potentials_against_the_elements_eV": {"Al": -0.79, "Ga": -0.45, "As": -0.45, "Y": -1.78, "Pt": -0.89}, "cells": [{"contact_face": "(100)", "contact_strains_percent": [5.0, -1.2], "area_angstrom2": 91.0, "formula": "Al24As53Ga24Pt36Y21", "electron_barrier_eV": 0.87, "hole_barrier_eV": 0.87, "interface_energy_J_per_m2": 0.45, "rough_electron_barriers_at_the_semiconductors_upper_and_lower_faces_from_the_field_in_its_middle_eV": [1.03, 0.72], "k_mesh": [4, 2, 1], "largest_force_eV_per_angstrom": 0.039, "relaxation_settled": true, "thickest_mixed_layer_angstrom": 0.7, "contact_atoms": 57, "contact_atoms_over_3.6_angstrom_from_the_semiconductors": 32, "structure_from_the_learned_potential": {"lattice_angstrom": [[-8.029, 0.0, 0.0], [-4.015, -11.333, 0.0], [-0.495, -1.363, 37.618]], "species": ["Pt", "Pt", "Pt", "Pt", "Pt", "Pt", "Y", "Y", "Y", "Pt", "Pt", "Pt", "Pt", "Pt", "Pt", "Y", "Y", "As", "As", "Al", "Al", "As", "Y", "As", "As", "As", "Ga", "As", "As", "Ga", "Ga", "Ga", "Al", "Al", "Al", "Al", "As", "As", "As", "As", "Ga", "As", "Ga", "As", "Ga", "As", "Ga", "As", "Al", "Al", "Al", "Al", "As", "As", "As", "As", "Ga", "As", "Ga", "As", "Ga", "As", "Ga", "As", "Al", "Al", "Al", "Al", "As", "As", "As", "As", "Ga", "As", "Ga", "As", "Ga", "As", "Ga", "As", "Al", "Al", "Al", "Al", "As", "As", "As", "As", "Ga", "As", "Ga", "As", "Ga", "As", "Ga", "As", "As", "As", "As", "As", "Al", "Al", "Al", "Al", "Ga", "Ga", "As", "As", "Ga", "Ga", "As", "As", "As", "As", "As", "As", "Al", "Al", "As", "Y", "Y", "Y", "Pt", "Pt", "Pt", "Pt", "Pt", "Pt", "Y", "Y", "Y", "Pt", "Pt", "Pt", "Pt", "Pt", "Pt", "Y", "Y", "Y", "Pt", "Pt", "Pt", "Pt", "Pt", "Pt", "Y", "Y", "Y", "Pt", "Pt", "Pt", "Pt", "Pt", "Pt", "Y", "Y", "Y"], "cartesian_positions_angstrom": [[-0.408, -0.144, -15.986], [-2.641, -2.224, -16.045], [-8.695, -7.631, -16.133], [-6.473, -6.03, -16.006], [-4.685, -4.02, -15.979], [-10.381, -9.729, -15.858], [-3.535, -6.849, -15.121], [-8.114, -2.754, -14.595], [-6.86, -11.076, -14.445], [-6.839, -8.117, -14.222], [-8.479, -5.667, -14.186], [-2.764, -4.088, -14.047], [-4.797, -2.273, -14.019], [-6.704, -0.256, -13.907], [-4.438, -9.454, -14.076], [-5.726, -4.996, -13.091], [-9.592, -8.961, -12.957], [-0.59, -0.791, -12.434], [-4.711, -0.388, -12.381], [-9.971, -5.504, -12.242], [-5.817, -8.737, -12.089], [-3.897, -7.114, -12.113], [-2.826, -2.419, -11.819], [-7.814, -6.929, -11.941], [-5.85, -4.091, -10.223], [-10.212, -9.711, -10.131], [-0.087, 0.068, -10.103], [-6.16, -9.911, -9.986], [-1.87, -4.357, -9.946], [-4.295, 0.161, -9.942], [-3.994, -5.699, -9.933], [-7.754, -5.616, -9.869], [-6.001, -2.866, -8.084], [-10.075, -8.505, -8.039], [-6.054, -8.504, -7.996], [-1.969, -2.801, -7.998], [-7.997, -1.411, -8.101], [-4.021, -1.43, -8.072], [-8.032, -7.11, -7.974], [-4.048, -7.124, -7.972], [-8.029, -5.667, -6.022], [-10.037, -9.911, -6.022], [-4.015, -5.667, -6.022], [-6.022, -9.911, -6.022], [-4.015, 0.0, -6.022], [-6.022, -4.245, -6.022], [0.0, 0.0, -6.022], [-2.007, -4.245, -6.022], [-10.037, -8.5, -4.015], [-6.022, -8.5, -4.015], [-6.022, -2.833, -4.015], [-2.007, -2.833, -4.015], [-8.029, -7.089, -4.015], [-4.015, -7.089, -4.015], [-4.015, -1.422, -4.015], [-8.029, -1.422, -4.015], [-8.029, -5.667, -2.007], [-10.037, -9.911, -2.007], [-4.015, -5.667, -2.007], [-6.022, -9.911, -2.007], [-4.015, 0.0, -2.007], [-6.022, -4.245, -2.007], [0.0, 0.0, -2.007], [-2.007, -4.245, -2.007], [-10.037, -8.5, 0.0], [-6.022, -8.5, 0.0], [-6.022, -2.833, 0.0], [-2.007, -2.833, 0.0], [-8.029, -7.089, 0.0], [-4.015, -7.089, 0.0], [-4.015, -1.422, 0.0], [-8.029, -1.422, 0.0], [-8.029, -5.667, 2.007], [-10.037, -9.911, 2.007], [-4.015, -5.667, 2.007], [-6.022, -9.911, 2.007], [-4.015, 0.0, 2.007], [-6.022, -4.245, 2.007], [0.0, 0.0, 2.007], [-2.007, -4.245, 2.007], [-10.037, -8.5, 4.015], [-6.022, -8.5, 4.015], [-6.022, -2.833, 4.015], [-2.007, -2.833, 4.015], [-8.029, -7.089, 4.015], [-4.015, -7.089, 4.015], [-4.015, -1.422, 4.015], [-8.029, -1.422, 4.015], [-8.029, -5.667, 6.022], [-10.037, -9.911, 6.022], [-4.015, -5.667, 6.022], [-6.022, -9.911, 6.022], [-4.015, 0.0, 6.022], [-6.022, -4.245, 6.022], [0.0, 0.0, 6.022], [-2.007, -4.245, 6.022], [-8.043, -1.539, 7.961], [-4.003, -1.452, 8.014], [-4.016, -7.054, 8.036], [-8.027, -7.013, 8.12], [-6.033, -8.444, 7.988], [-5.985, -2.856, 8.01], [-10.036, -8.438, 8.024], [-2.03, -2.912, 8.082], [-0.132, -0.045, 9.843], [-4.054, 0.124, 9.879], [-6.036, -9.861, 9.909], [-10.17, -9.942, 9.926], [-4.147, -5.703, 10.084], [-7.857, -5.549, 10.177], [-5.918, -4.022, 10.126], [-2.017, -4.24, 10.28], [-7.945, -1.177, 12.035], [-8.374, -8.071, 11.996], [-3.9, -0.809, 12.128], [-4.451, -7.326, 12.111], [-2.119, -2.485, 12.192], [-10.671, -9.233, 12.239], [-7.203, -5.272, 12.748], [-6.142, -9.829, 12.72], [-10.111, -5.885, 12.784], [-5.71, -2.839, 12.87], [-11.41, -10.926, 13.901], [-4.968, -5.644, 14.007], [-7.341, -7.238, 14.122], [-3.047, -3.574, 14.247], [-9.218, -9.271, 14.294], [-1.061, -1.768, 14.388], [-3.961, -0.629, 15.014], [-3.972, -8.293, 15.068], [-8.143, -4.31, 15.26], [-6.766, -1.51, 15.902], [-6.885, -9.266, 15.807], [-3.103, -5.591, 16.017], [-5.156, -3.724, 15.982], [-0.879, 0.156, 16.228], [-8.954, -7.388, 16.245], [-10.046, -10.201, 16.998], [-6.069, -6.401, 16.894], [-2.136, -2.538, 17.12], [-7.104, -3.407, 17.925], [-3.069, 0.308, 17.87], [-2.968, -7.384, 17.983], [-4.912, -1.765, 17.901], [-5.113, -9.106, 17.856], [-9.189, -5.288, 17.907], [-8.034, -0.695, 18.899], [-8.012, -8.261, 18.817], [-4.149, -4.526, 18.852], [-3.011, -1.538, 19.871], [-11.264, -9.317, 19.797], [-7.084, -5.46, 19.681], [-9.015, -3.494, 19.885], [-5.102, 0.275, 19.705], [-5.013, -7.247, 19.74], [-6.178, -10.184, 20.796], [-9.946, -6.272, 20.686], [-6.01, -2.52, 20.93]]}, "structure_relaxed_in_r2scan": {"lattice_angstrom": [[-8.029, 0.0, 0.0], [-4.015, -11.333, 0.0], [-0.454, -1.362, 37.602]], "species": ["Pt", "Pt", "Pt", "Pt", "Pt", "Pt", "Y", "Y", "Y", "Pt", "Pt", "Pt", "Pt", "Pt", "Pt", "Y", "Y", "As", "As", "Al", "Al", "As", "Y", "As", "As", "As", "Ga", "As", "As", "Ga", "Ga", "Ga", "Al", "Al", "Al", "Al", "As", "As", "As", "As", "Ga", "As", "Ga", "As", "Ga", "As", "Ga", "As", "Al", "Al", "Al", "Al", "As", "As", "As", "As", "Ga", "As", "Ga", "As", "Ga", "As", "Ga", "As", "Al", "Al", "Al", "Al", "As", "As", "As", "As", "Ga", "As", "Ga", "As", "Ga", "As", "Ga", "As", "Al", "Al", "Al", "Al", "As", "As", "As", "As", "Ga", "As", "Ga", "As", "Ga", "As", "Ga", "As", "As", "As", "As", "As", "Al", "Al", "Al", "Al", "Ga", "Ga", "As", "As", "Ga", "Ga", "As", "As", "As", "As", "As", "As", "Al", "Al", "As", "Y", "Y", "Y", "Pt", "Pt", "Pt", "Pt", "Pt", "Pt", "Y", "Y", "Y", "Pt", "Pt", "Pt", "Pt", "Pt", "Pt", "Y", "Y", "Y", "Pt", "Pt", "Pt", "Pt", "Pt", "Pt", "Y", "Y", "Y", "Pt", "Pt", "Pt", "Pt", "Pt", "Pt", "Y", "Y", "Y"], "cartesian_positions_angstrom": [[-0.434, -0.152, -15.974], [-2.669, -2.24, -16.083], [-8.726, -7.636, -16.11], [-6.426, -6.072, -15.943], [-4.721, -4.009, -15.989], [-10.465, -9.687, -15.869], [-3.558, -6.877, -15.11], [-8.057, -2.747, -14.656], [-6.921, -11.128, -14.48], [-6.901, -8.258, -14.276], [-8.464, -5.56, -14.252], [-2.761, -4.06, -14.07], [-4.786, -2.284, -14.004], [-6.637, -0.29, -13.977], [-4.472, -9.548, -13.988], [-5.721, -4.982, -13.115], [-9.551, -8.997, -13.008], [-0.61, -0.676, -12.485], [-4.672, -0.389, -12.366], [-9.976, -5.51, -12.321], [-5.917, -8.704, -12.091], [-3.908, -7.139, -12.14], [-2.802, -2.413, -11.829], [-7.812, -6.896, -11.964], [-5.85, -4.101, -10.216], [-10.201, -9.71, -10.14], [-0.09, 0.084, -10.124], [-6.166, -9.896, -9.973], [-1.881, -4.367, -9.954], [-4.283, 0.156, -9.935], [-3.992, -5.72, -9.945], [-7.757, -5.629, -9.876], [-5.996, -2.864, -8.081], [-10.077, -8.509, -8.047], [-6.058, -8.498, -7.995], [-1.963, -2.81, -8.01], [-7.996, -1.405, -8.111], [-4.009, -1.43, -8.061], [-8.041, -7.106, -7.967], [-4.046, -7.12, -7.973], [-8.029, -5.667, -6.022], [-10.037, -9.911, -6.022], [-4.015, -5.667, -6.022], [-6.022, -9.911, -6.022], [-4.015, 0.0, -6.022], [-6.022, -4.245, -6.022], [0.0, 0.0, -6.022], [-2.007, -4.245, -6.022], [-10.037, -8.5, -4.015], [-6.022, -8.5, -4.015], [-6.022, -2.833, -4.015], [-2.007, -2.833, -4.015], [-8.029, -7.089, -4.015], [-4.015, -7.089, -4.015], [-4.015, -1.422, -4.015], [-8.029, -1.422, -4.015], [-8.029, -5.667, -2.007], [-10.037, -9.911, -2.007], [-4.015, -5.667, -2.007], [-6.022, -9.911, -2.007], [-4.015, 0.0, -2.007], [-6.022, -4.245, -2.007], [0.0, 0.0, -2.007], [-2.007, -4.245, -2.007], [-10.037, -8.5, 0.0], [-6.022, -8.5, 0.0], [-6.022, -2.833, 0.0], [-2.007, -2.833, 0.0], [-8.029, -7.089, 0.0], [-4.015, -7.089, 0.0], [-4.015, -1.422, 0.0], [-8.029, -1.422, 0.0], [-8.029, -5.667, 2.007], [-10.037, -9.911, 2.007], [-4.015, -5.667, 2.007], [-6.022, -9.911, 2.007], [-4.015, 0.0, 2.007], [-6.022, -4.245, 2.007], [0.0, 0.0, 2.007], [-2.007, -4.245, 2.007], [-10.037, -8.5, 4.015], [-6.022, -8.5, 4.015], [-6.022, -2.833, 4.015], [-2.007, -2.833, 4.015], [-8.029, -7.089, 4.015], [-4.015, -7.089, 4.015], [-4.015, -1.422, 4.015], [-8.029, -1.422, 4.015], [-8.029, -5.667, 6.022], [-10.037, -9.911, 6.022], [-4.015, -5.667, 6.022], [-6.022, -9.911, 6.022], [-4.015, 0.0, 6.022], [-6.022, -4.245, 6.022], [0.0, 0.0, 6.022], [-2.007, -4.245, 6.022], [-8.047, -1.538, 7.949], [-4.012, -1.433, 8.011], [-4.027, -7.049, 8.037], [-8.038, -6.996, 8.125], [-6.049, -8.438, 7.992], [-5.983, -2.853, 8.019], [-10.043, -8.437, 8.034], [-2.043, -2.894, 8.07], [-0.133, -0.039, 9.831], [-4.078, 0.126, 9.896], [-6.048, -9.872, 9.908], [-10.191, -9.938, 9.937], [-4.166, -5.708, 10.095], [-7.894, -5.516, 10.192], [-5.93, -4.017, 10.14], [-2.044, -4.221, 10.246], [-7.944, -1.188, 12.02], [-8.396, -8.089, 12.02], [-3.889, -0.844, 12.133], [-4.441, -7.33, 12.119], [-2.088, -2.507, 12.185], [-10.691, -9.222, 12.257], [-7.241, -5.266, 12.746], [-6.137, -9.843, 12.724], [-10.12, -5.872, 12.772], [-5.743, -2.839, 12.91], [-11.377, -10.948, 13.888], [-4.964, -5.627, 14.034], [-7.339, -7.243, 14.101], [-3.044, -3.568, 14.209], [-9.216, -9.294, 14.311], [-1.056, -1.819, 14.418], [-4.043, -0.562, 15.012], [-3.977, -8.276, 15.057], [-8.068, -4.311, 15.285], [-6.755, -1.535, 15.893], [-6.817, -9.273, 15.748], [-3.037, -5.567, 15.978], [-5.11, -3.72, 15.985], [-0.852, 0.11, 16.218], [-8.874, -7.423, 16.267], [-10.065, -10.185, 17.015], [-6.05, -6.401, 16.907], [-2.183, -2.546, 17.045], [-7.028, -3.419, 17.988], [-3.065, 0.356, 17.844], [-2.947, -7.352, 17.94], [-4.881, -1.755, 17.868], [-5.106, -9.1, 17.83], [-9.144, -5.28, 17.869], [-8.073, -0.702, 18.869], [-7.981, -8.278, 18.834], [-4.095, -4.531, 18.848], [-2.976, -1.52, 19.817], [-11.226, -9.306, 19.747], [-7.104, -5.537, 19.683], [-8.998, -3.481, 19.852], [-5.103, 0.266, 19.708], [-4.97, -7.256, 19.727], [-6.126, -10.202, 20.819], [-9.938, -6.29, 20.69], [-5.998, -2.509, 20.878]]}}, {"contact_face": "(100)", "contact_strains_percent": [4.8, -1.0], "area_angstrom2": 91.0, "formula": "Al25As55Ga28Pt41Y26", "electron_barrier_eV": 0.8, "hole_barrier_eV": 0.94, "interface_energy_J_per_m2": 0.52, "k_mesh": [6, 2, 1], "largest_force_eV_per_angstrom": 0.072, "relaxation_settled": true, "thickest_mixed_layer_angstrom": 2.6, "contact_atoms": 67, "contact_atoms_over_3.6_angstrom_from_the_semiconductors": 38, "structure_from_the_learned_potential": {"lattice_angstrom": [[0.0, 5.667, 0.0], [-16.059, 0.0, 0.0], [-3.834, -1.886, 41.512]], "species": ["Pt", "Pt", "Pt", "Pt", "Pt", "Pt", "Y", "Y", "Y", "Pt", "Pt", "Ga", "Pt", "Pt", "Pt", "As", "Y", "Y", "Ga", "Ga", "Y", "As", "Ga", "As", "As", "Y", "As", "As", "Al", "Al", "As", "Al", "As", "Al", "As", "As", "Ga", "As", "Ga", "As", "Ga", "Ga", "Al", "Al", "Al", "Al", "As", "As", "As", "As", "Ga", "As", "Ga", "As", "Ga", "As", "Ga", "As", "Al", "Al", "Al", "Al", "As", "As", "As", "As", "Ga", "As", "Ga", "As", "Ga", "As", "Ga", "As", "Al", "Al", "Al", "Al", "As", "As", "As", "As", "Ga", "As", "Ga", "As", "Ga", "As", "Ga", "As", "Al", "Al", "Al", "Al", "As", "As", "As", "As", "Ga", "As", "Ga", "As", "Ga", "As", "Ga", "As", "As", "As", "As", "As", "Al", "Al", "Al", "Al", "Ga", "Ga", "Ga", "Ga", "As", "As", "As", "As", "Y", "Al", "As", "As", "As", "Y", "Y", "Y", "Pt", "Pt", "Pt", "Pt", "Pt", "Pt", "Y", "Y", "Y", "Pt", "Pt", "Pt", "Pt", "Pt", "Pt", "Y", "Y", "Y", "Pt", "Pt", "Pt", "Pt", "Pt", "Pt", "Y", "Y", "Y", "Pt", "Pt", "Pt", "Pt", "Pt", "Pt", "Y", "Y", "Y", "Pt", "Pt", "Pt", "Pt", "Pt", "Pt", "Y", "Y", "Y"], "cartesian_positions_angstrom": [[-0.265, 3.523, -18.578], [-11.077, 3.224, -18.351], [-5.695, 3.267, -18.331], [-13.672, 3.808, -18.224], [-2.895, 3.88, -18.068], [-8.436, 3.318, -18.022], [-14.748, 1.097, -17.486], [-9.677, 0.821, -17.224], [-3.874, 1.534, -16.658], [-0.89, 5.248, -16.594], [-7.039, 5.077, -16.464], [-6.96, 1.919, -16.489], [-11.974, 4.887, -16.441], [-12.412, 2.063, -16.314], [-1.102, 2.543, -16.28], [-4.572, 4.466, -16.103], [-14.529, 4.037, -15.281], [-9.359, 3.904, -15.162], [-0.104, 0.952, -14.67], [-5.923, 2.995, -14.555], [-2.362, 4.526, -14.344], [-13.789, 1.481, -14.139], [-11.684, 5.768, -14.2], [-9.489, 1.296, -14.064], [-2.398, 1.679, -14.012], [-6.442, 0.255, -13.811], [-0.037, 4.276, -12.257], [-11.955, 4.229, -12.172], [-14.038, 2.868, -12.054], [-9.952, 2.711, -12.046], [-8.056, 4.283, -12.065], [-5.974, 2.996, -11.99], [-4.027, 4.465, -11.971], [-2.081, 2.862, -11.83], [-14.025, 1.396, -10.098], [-6.042, 1.412, -10.081], [-16.023, 5.627, -10.15], [-10.054, 1.407, -10.005], [-12.018, 5.612, -10.1], [-1.971, 1.391, -9.938], [-8.073, 5.654, -10.026], [-4.014, 5.714, -9.92], [-14.051, 2.804, -8.046], [-6.039, 2.826, -8.038], [-10.05, 2.845, -8.011], [-1.972, 2.866, -7.984], [-16.028, 4.26, -8.078], [-12.06, 4.239, -8.054], [-8.034, 4.241, -8.026], [-4.019, 4.222, -7.996], [-12.044, 0.0, -6.022], [-14.051, 1.422, -6.022], [-8.029, 0.0, -6.022], [-10.037, 1.422, -6.022], [-4.015, 0.0, -6.022], [-6.022, 1.422, -6.022], [0.0, 0.0, -6.022], [-2.007, 1.422, -6.022], [-14.051, 2.833, -4.015], [-10.037, 2.833, -4.015], [-6.022, 2.833, -4.015], [-2.007, 2.833, -4.015], [-12.044, 4.245, -4.015], [-8.029, 4.245, -4.015], [-4.015, 4.245, -4.015], [0.0, 4.245, -4.015], [-12.044, 0.0, -2.007], [-14.051, 1.422, -2.007], [-8.029, 0.0, -2.007], [-10.037, 1.422, -2.007], [-4.015, 0.0, -2.007], [-6.022, 1.422, -2.007], [0.0, 0.0, -2.007], [-2.007, 1.422, -2.007], [-14.051, 2.833, 0.0], [-10.037, 2.833, 0.0], [-6.022, 2.833, 0.0], [-2.007, 2.833, 0.0], [-12.044, 4.245, 0.0], [-8.029, 4.245, 0.0], [-4.015, 4.245, 0.0], [0.0, 4.245, 0.0], [-12.044, 0.0, 2.007], [-14.051, 1.422, 2.007], [-8.029, 0.0, 2.007], [-10.037, 1.422, 2.007], [-4.015, 0.0, 2.007], [-6.022, 1.422, 2.007], [0.0, 0.0, 2.007], [-2.007, 1.422, 2.007], [-14.051, 2.833, 4.015], [-10.037, 2.833, 4.015], [-6.022, 2.833, 4.015], [-2.007, 2.833, 4.015], [-12.044, 4.245, 4.015], [-8.029, 4.245, 4.015], [-4.015, 4.245, 4.015], [0.0, 4.245, 4.015], [-12.044, 0.0, 6.022], [-14.051, 1.422, 6.022], [-8.029, 0.0, 6.022], [-10.037, 1.422, 6.022], [-4.015, 0.0, 6.022], [-6.022, 1.422, 6.022], [0.0, 0.0, 6.022], [-2.007, 1.422, 6.022], [-4.018, 4.273, 7.974], [-8.022, 4.242, 8.047], [-16.055, 4.204, 8.034], [-12.066, 4.21, 8.099], [-6.011, 2.859, 7.988], [-2.056, 2.844, 8.017], [-9.998, 2.8, 8.077], [-14.059, 2.73, 8.086], [-0.336, 5.836, 9.813], [-4.021, 5.692, 9.954], [-7.831, 5.659, 10.05], [-11.875, 5.783, 10.005], [-5.952, 1.564, 10.02], [-9.876, 1.47, 10.148], [-2.16, 1.662, 10.123], [-14.152, 1.446, 10.249], [-14.242, 4.242, 11.316], [-4.008, 4.348, 12.027], [-0.881, 4.591, 12.102], [-6.981, 4.446, 12.218], [-11.598, 4.563, 12.266], [-0.558, 1.741, 12.683], [-5.606, 1.574, 12.821], [-10.549, 1.747, 12.92], [-3.159, 2.885, 13.8], [-2.74, 5.654, 13.773], [-13.181, 3.146, 13.797], [-13.107, 5.924, 13.841], [-8.108, 3.05, 13.935], [-7.987, 5.846, 14.017], [-15.785, 4.573, 14.707], [-5.415, 4.388, 14.884], [-10.569, 4.545, 14.932], [-14.792, 1.702, 15.364], [-9.464, 1.584, 15.747], [-4.094, 1.277, 15.722], [-1.406, 1.673, 15.585], [-12.14, 1.747, 15.917], [-6.779, 1.734, 15.885], [-2.548, 4.418, 16.574], [-13.249, 4.504, 16.746], [-7.982, 4.441, 16.872], [0.151, 5.927, 17.453], [-10.769, 5.909, 17.741], [-5.513, 5.869, 17.696], [-15.988, 3.059, 17.429], [-10.575, 3.081, 17.69], [-5.149, 3.024, 17.577], [-2.62, 1.6, 18.402], [-13.398, 1.671, 18.507], [-8.081, 1.603, 18.626], [-14.57, 4.383, 19.356], [-9.232, 4.587, 19.533], [-3.867, 4.58, 19.356], [-1.186, 4.508, 19.362], [-11.899, 4.282, 19.675], [-6.554, 4.282, 19.592], [-16.036, 1.525, 20.398], [-10.795, 1.472, 20.557], [-5.332, 1.614, 20.406], [-13.457, 2.906, 21.449], [-8.12, 2.893, 21.314], [-2.611, 3.047, 21.156], [-13.36, 5.75, 21.361], [-7.81, 5.8, 21.526], [-2.496, 5.898, 21.283], [-15.996, 4.344, 22.135], [-10.511, 4.307, 22.345], [-5.362, 4.499, 22.26]]}, "structure_relaxed_in_r2scan": {"lattice_angstrom": [[0.0, 5.667, 0.0], [-16.059, 0.0, 0.0], [-3.866, -1.896, 41.521]], "species": ["Pt", "Pt", "Pt", "Pt", "Pt", "Pt", "Y", "Y", "Y", "Pt", "Pt", "Ga", "Pt", "Pt", "Pt", "As", "Y", "Y", "Ga", "Ga", "Y", "As", "Ga", "As", "As", "Y", "As", "As", "Al", "Al", "As", "Al", "As", "Al", "As", "As", "Ga", "As", "Ga", "As", "Ga", "Ga", "Al", "Al", "Al", "Al", "As", "As", "As", "As", "Ga", "As", "Ga", "As", "Ga", "As", "Ga", "As", "Al", "Al", "Al", "Al", "As", "As", "As", "As", "Ga", "As", "Ga", "As", "Ga", "As", "Ga", "As", "Al", "Al", "Al", "Al", "As", "As", "As", "As", "Ga", "As", "Ga", "As", "Ga", "As", "Ga", "As", "Al", "Al", "Al", "Al", "As", "As", "As", "As", "Ga", "As", "Ga", "As", "Ga", "As", "Ga", "As", "As", "As", "As", "As", "Al", "Al", "Al", "Al", "Ga", "Ga", "Ga", "Ga", "As", "As", "As", "As", "Y", "Al", "As", "As", "As", "Y", "Y", "Y", "Pt", "Pt", "Pt", "Pt", "Pt", "Pt", "Y", "Y", "Y", "Pt", "Pt", "Pt", "Pt", "Pt", "Pt", "Y", "Y", "Y", "Pt", "Pt", "Pt", "Pt", "Pt", "Pt", "Y", "Y", "Y", "Pt", "Pt", "Pt", "Pt", "Pt", "Pt", "Y", "Y", "Y", "Pt", "Pt", "Pt", "Pt", "Pt", "Pt", "Y", "Y", "Y"], "cartesian_positions_angstrom": [[-0.202, 3.595, -18.578], [-10.989, 3.293, -18.261], [-5.616, 3.263, -18.37], [-13.599, 3.772, -18.273], [-2.851, 3.823, -18.115], [-8.34, 3.216, -18.11], [-14.764, 1.103, -17.513], [-9.638, 0.757, -17.342], [-3.806, 1.555, -16.649], [-1.013, 5.318, -16.632], [-7.108, 5.038, -16.529], [-6.9, 1.915, -16.517], [-12.076, 4.929, -16.433], [-12.42, 2.071, -16.314], [-1.058, 2.628, -16.284], [-4.596, 4.493, -16.105], [-14.581, 4.015, -15.304], [-9.536, 3.809, -15.342], [-0.107, 0.992, -14.737], [-5.919, 3.016, -14.557], [-2.351, 4.59, -14.296], [-13.808, 1.474, -14.138], [-11.705, 5.782, -14.19], [-9.533, 1.309, -14.028], [-2.387, 1.737, -14.029], [-6.63, 0.277, -13.895], [-0.047, 4.265, -12.236], [-11.964, 4.233, -12.164], [-14.048, 2.869, -12.062], [-9.954, 2.738, -12.036], [-8.046, 4.267, -12.036], [-5.972, 2.948, -11.983], [-4.044, 4.447, -11.961], [-2.086, 2.864, -11.815], [-14.026, 1.399, -10.095], [-6.038, 1.42, -10.032], [-16.028, 5.627, -10.149], [-10.05, 1.413, -10.002], [-12.015, 5.624, -10.103], [-1.978, 1.383, -9.935], [-8.061, 5.657, -10.031], [-4.023, 5.713, -9.926], [-14.048, 2.81, -8.054], [-6.038, 2.839, -8.026], [-10.05, 2.846, -8.019], [-1.971, 2.865, -7.994], [-16.027, 4.266, -8.067], [-12.058, 4.249, -8.049], [-8.037, 4.251, -8.018], [-4.013, 4.228, -7.992], [-12.044, 0.0, -6.022], [-14.051, 1.422, -6.022], [-8.029, 0.0, -6.022], [-10.037, 1.422, -6.022], [-4.015, 0.0, -6.022], [-6.022, 1.422, -6.022], [0.0, 0.0, -6.022], [-2.007, 1.422, -6.022], [-14.051, 2.833, -4.015], [-10.037, 2.833, -4.015], [-6.022, 2.833, -4.015], [-2.007, 2.833, -4.015], [-12.044, 4.245, -4.015], [-8.029, 4.245, -4.015], [-4.015, 4.245, -4.015], [0.0, 4.245, -4.015], [-12.044, 0.0, -2.007], [-14.051, 1.422, -2.007], [-8.029, 0.0, -2.007], [-10.037, 1.422, -2.007], [-4.015, 0.0, -2.007], [-6.022, 1.422, -2.007], [0.0, 0.0, -2.007], [-2.007, 1.422, -2.007], [-14.051, 2.833, 0.0], [-10.037, 2.833, 0.0], [-6.022, 2.833, 0.0], [-2.007, 2.833, 0.0], [-12.044, 4.245, 0.0], [-8.029, 4.245, 0.0], [-4.015, 4.245, 0.0], [0.0, 4.245, 0.0], [-12.044, 0.0, 2.007], [-14.051, 1.422, 2.007], [-8.029, 0.0, 2.007], [-10.037, 1.422, 2.007], [-4.015, 0.0, 2.007], [-6.022, 1.422, 2.007], [0.0, 0.0, 2.007], [-2.007, 1.422, 2.007], [-14.051, 2.833, 4.015], [-10.037, 2.833, 4.015], [-6.022, 2.833, 4.015], [-2.007, 2.833, 4.015], [-12.044, 4.245, 4.015], [-8.029, 4.245, 4.015], [-4.015, 4.245, 4.015], [0.0, 4.245, 4.015], [-12.044, 0.0, 6.022], [-14.051, 1.422, 6.022], [-8.029, 0.0, 6.022], [-10.037, 1.422, 6.022], [-4.015, 0.0, 6.022], [-6.022, 1.422, 6.022], [0.0, 0.0, 6.022], [-2.007, 1.422, 6.022], [-4.011, 4.274, 7.966], [-8.015, 4.242, 8.038], [-16.045, 4.214, 8.024], [-12.06, 4.198, 8.089], [-5.999, 2.858, 7.999], [-2.038, 2.849, 8.015], [-9.992, 2.796, 8.091], [-14.065, 2.728, 8.086], [-0.328, 5.829, 9.816], [-4.001, 5.691, 9.961], [-7.806, 5.648, 10.065], [-11.874, 5.764, 10.006], [-5.937, 1.555, 10.018], [-9.867, 1.452, 10.151], [-2.14, 1.669, 10.108], [-14.159, 1.437, 10.226], [-14.221, 4.254, 11.385], [-3.925, 4.385, 12.058], [-0.897, 4.602, 12.122], [-6.929, 4.484, 12.232], [-11.576, 4.578, 12.303], [-0.574, 1.746, 12.703], [-5.566, 1.587, 12.835], [-10.522, 1.755, 12.936], [-3.09, 2.925, 13.824], [-2.724, 5.704, 13.815], [-13.193, 3.124, 13.801], [-13.124, 5.948, 13.824], [-8.084, 3.086, 13.941], [-8.045, 5.862, 13.994], [-15.745, 4.576, 14.737], [-5.392, 4.392, 14.872], [-10.577, 4.559, 14.949], [-14.804, 1.699, 15.348], [-9.463, 1.638, 15.764], [-4.08, 1.34, 15.713], [-1.399, 1.702, 15.625], [-12.15, 1.732, 15.91], [-6.78, 1.692, 15.838], [-2.529, 4.423, 16.594], [-13.245, 4.492, 16.772], [-7.995, 4.41, 16.851], [0.157, 5.91, 17.44], [-10.744, 5.896, 17.718], [-5.481, 5.844, 17.639], [-15.962, 3.044, 17.442], [-10.629, 3.064, 17.721], [-5.18, 2.994, 17.579], [-2.668, 1.609, 18.407], [-13.412, 1.657, 18.489], [-8.086, 1.577, 18.627], [-14.618, 4.379, 19.361], [-9.276, 4.554, 19.53], [-3.942, 4.557, 19.418], [-1.243, 4.508, 19.319], [-11.948, 4.335, 19.697], [-6.614, 4.274, 19.508], [-16.055, 1.584, 20.378], [-10.846, 1.499, 20.566], [-5.35, 1.633, 20.421], [-13.484, 2.934, 21.454], [-8.101, 2.898, 21.302], [-2.585, 3.069, 21.169], [-13.474, 5.789, 21.343], [-7.811, 5.813, 21.45], [-2.495, 5.925, 21.254], [-16.049, 4.408, 22.135], [-10.435, 4.316, 22.336], [-5.396, 4.527, 22.217]]}}, {"contact_face": "(110)", "contact_strains_percent": [5.0, 4.8], "area_angstrom2": 45.5, "formula": "Al14As26Ga12Pt24Y12", "electron_barrier_eV": 1.06, "hole_barrier_eV": 0.68, "interface_energy_J_per_m2": 0.45, "k_mesh": [6, 4, 1], "largest_force_eV_per_angstrom": 0.083, "relaxation_settled": true, "thickest_mixed_layer_angstrom": 1.3, "contact_atoms": 36, "contact_atoms_over_3.6_angstrom_from_the_semiconductors": 22, "structure_from_the_learned_potential": {"lattice_angstrom": [[0.0, 5.667, 0.0], [-8.029, 0.0, 0.0], [-2.449, -1.031, 41.392]], "species": ["Pt", "Y", "Y", "Pt", "Pt", "Pt", "Pt", "Pt", "Y", "Y", "Al", "Al", "Pt", "As", "As", "As", "As", "Ga", "Ga", "Al", "Al", "As", "As", "Ga", "As", "Ga", "As", "Al", "Al", "As", "As", "Ga", "As", "Ga", "As", "Al", "Al", "As", "As", "Ga", "As", "Ga", "As", "Al", "Al", "As", "As", "Ga", "As", "Ga", "As", "As", "As", "Al", "Al", "Ga", "Ga", "As", "As", "Pt", "As", "As", "Y", "Al", "Al", "Y", "Pt", "Pt", "Pt", "Pt", "Y", "Pt", "Pt", "Y", "Pt", "Pt", "Pt", "Y", "Y", "Pt", "Pt", "Pt", "Pt", "Y", "Y", "Pt", "Pt", "Pt"], "cartesian_positions_angstrom": [[-4.786, 0.71, -16.706], [-1.581, 2.543, -16.835], [-7.664, 5.331, -16.873], [-4.527, 3.564, -16.652], [-2.894, 5.156, -15.116], [-6.319, 2.236, -15.004], [-0.666, 1.047, -14.569], [-0.574, 3.848, -14.498], [-3.567, 2.21, -14.114], [-5.816, 4.994, -14.082], [-1.725, 5.626, -12.658], [-7.144, 2.149, -12.609], [-1.547, 2.505, -12.114], [-3.728, 4.329, -12.127], [-7.696, 4.497, -11.873], [-6.029, 1.493, -10.246], [-1.979, 1.407, -9.984], [-4.041, 5.687, -10.06], [-7.96, 5.716, -9.761], [-5.992, 2.785, -8.106], [-2.032, 2.866, -8.016], [-4.04, 4.262, -8.046], [-8.0, 4.169, -7.931], [-4.015, 0.0, -6.022], [-6.022, 1.422, -6.022], [0.0, 0.0, -6.022], [-2.007, 1.422, -6.022], [-6.022, 2.833, -4.015], [-2.007, 2.833, -4.015], [-4.015, 4.245, -4.015], [0.0, 4.245, -4.015], [-4.015, 0.0, -2.007], [-6.022, 1.422, -2.007], [0.0, 0.0, -2.007], [-2.007, 1.422, -2.007], [-6.022, 2.833, 0.0], [-2.007, 2.833, 0.0], [-4.015, 4.245, 0.0], [0.0, 4.245, 0.0], [-4.015, 0.0, 2.007], [-6.022, 1.422, 2.007], [0.0, 0.0, 2.007], [-2.007, 1.422, 2.007], [-6.022, 2.833, 4.015], [-2.007, 2.833, 4.015], [-4.015, 4.245, 4.015], [0.0, 4.245, 4.015], [-4.015, 0.0, 6.022], [-6.022, 1.422, 6.022], [0.0, 0.0, 6.022], [-2.007, 1.422, 6.022], [-4.044, 4.199, 7.974], [-8.004, 4.231, 8.019], [-2.004, 2.858, 8.021], [-6.026, 2.776, 8.104], [-4.075, 5.695, 9.862], [-8.002, 5.767, 9.924], [-2.053, 1.414, 9.978], [-6.006, 1.522, 10.232], [-2.111, 2.837, 11.959], [-0.291, 4.636, 12.097], [-3.969, 4.533, 12.127], [-4.517, 1.588, 12.863], [-6.148, 4.178, 13.13], [-0.79, 1.26, 13.164], [-2.192, 4.232, 14.572], [-7.107, 2.493, 14.634], [-7.356, 5.434, 14.826], [-1.436, 1.377, 15.543], [-5.016, 4.04, 15.549], [-5.751, 1.151, 16.744], [-3.049, 2.814, 17.112], [-3.152, 5.612, 17.1], [-7.939, 3.899, 17.144], [-1.053, 1.27, 18.272], [-5.136, 4.118, 18.276], [-7.232, 5.33, 19.603], [-2.163, 4.296, 19.59], [-4.054, 1.454, 19.614], [-6.934, 2.446, 19.581], [-5.119, 4.09, 20.914], [-1.011, 1.244, 20.936], [-2.941, 2.879, 22.081], [-6.239, 0.984, 22.163], [0.083, 3.817, 22.094], [-3.212, 5.72, 22.096], [-1.149, 1.348, 23.607], [-5.032, 4.149, 23.557]]}, "structure_relaxed_in_r2scan": {"lattice_angstrom": [[0.0, 5.667, 0.0], [-8.029, 0.0, 0.0], [-2.406, -1.023, 41.352]], "species": ["Pt", "Y", "Y", "Pt", "Pt", "Pt", "Pt", "Pt", "Y", "Y", "Al", "Al", "Pt", "As", "As", "As", "As", "Ga", "Ga", "Al", "Al", "As", "As", "Ga", "As", "Ga", "As", "Al", "Al", "As", "As", "Ga", "As", "Ga", "As", "Al", "Al", "As", "As", "Ga", "As", "Ga", "As", "Al", "Al", "As", "As", "Ga", "As", "Ga", "As", "As", "As", "Al", "Al", "Ga", "Ga", "As", "As", "Pt", "As", "As", "Y", "Al", "Al", "Y", "Pt", "Pt", "Pt", "Pt", "Y", "Pt", "Pt", "Y", "Pt", "Pt", "Pt", "Y", "Y", "Pt", "Pt", "Pt", "Pt", "Y", "Y", "Pt", "Pt", "Pt"], "cartesian_positions_angstrom": [[-4.808, 0.713, -16.71], [-1.622, 2.548, -16.803], [-7.71, 5.337, -16.851], [-4.562, 3.568, -16.653], [-2.875, 5.152, -15.167], [-6.313, 2.23, -15.001], [-0.671, 1.063, -14.576], [-0.596, 3.836, -14.485], [-3.559, 2.226, -14.075], [-5.843, 4.988, -14.092], [-1.712, 5.544, -12.729], [-7.085, 2.141, -12.606], [-1.48, 2.44, -12.125], [-3.773, 4.38, -12.147], [-7.684, 4.459, -11.853], [-6.029, 1.509, -10.225], [-1.976, 1.386, -9.989], [-4.05, 5.694, -10.065], [-7.953, 5.725, -9.766], [-5.99, 2.798, -8.097], [-2.029, 2.862, -8.031], [-4.033, 4.27, -8.046], [-8.004, 4.177, -7.934], [-4.015, 0.0, -6.022], [-6.022, 1.422, -6.022], [0.0, 0.0, -6.022], [-2.007, 1.422, -6.022], [-6.022, 2.833, -4.015], [-2.007, 2.833, -4.015], [-4.015, 4.245, -4.015], [0.0, 4.245, -4.015], [-4.015, 0.0, -2.007], [-6.022, 1.422, -2.007], [0.0, 0.0, -2.007], [-2.007, 1.422, -2.007], [-6.022, 2.833, 0.0], [-2.007, 2.833, 0.0], [-4.015, 4.245, 0.0], [0.0, 4.245, 0.0], [-4.015, 0.0, 2.007], [-6.022, 1.422, 2.007], [0.0, 0.0, 2.007], [-2.007, 1.422, 2.007], [-6.022, 2.833, 4.015], [-2.007, 2.833, 4.015], [-4.015, 4.245, 4.015], [0.0, 4.245, 4.015], [-4.015, 0.0, 6.022], [-6.022, 1.422, 6.022], [0.0, 0.0, 6.022], [-2.007, 1.422, 6.022], [-4.044, 4.195, 7.977], [-8.006, 4.23, 8.027], [-2.006, 2.853, 8.034], [-6.028, 2.769, 8.097], [-4.079, 5.683, 9.87], [-7.985, 5.748, 9.944], [-2.047, 1.372, 9.99], [-6.006, 1.522, 10.236], [-2.083, 2.851, 11.905], [-0.263, 4.636, 12.119], [-3.982, 4.506, 12.132], [-4.487, 1.579, 12.853], [-6.124, 4.204, 13.2], [-0.792, 1.272, 13.177], [-2.197, 4.27, 14.58], [-7.145, 2.54, 14.655], [-7.326, 5.512, 14.826], [-1.499, 1.392, 15.523], [-5.013, 4.051, 15.562], [-5.744, 1.188, 16.74], [-3.062, 2.803, 17.131], [-3.144, 5.607, 17.113], [-7.943, 3.951, 17.144], [-1.014, 1.273, 18.2], [-5.145, 4.127, 18.256], [-7.235, 5.35, 19.609], [-2.142, 4.31, 19.568], [-4.052, 1.477, 19.614], [-6.953, 2.466, 19.58], [-5.101, 4.101, 20.875], [-1.038, 1.264, 20.88], [-2.941, 2.883, 22.075], [-6.238, 0.976, 22.133], [0.063, 3.814, 22.082], [-3.201, 5.721, 22.094], [-1.141, 1.345, 23.57], [-5.044, 4.152, 23.501]]}}], "notes_on_the_results": {"notes": ["in cell 1 the two interfaces together are rich in the semiconductor's anions, as the search could choose among a face's endings and add atoms; a real contact with fewer to draw on could have another barrier", "in 1 of its 3 cells the two crystals have mixed, so the interface isn't abrupt: the barrier there is that of the mixed layer found, and not of the contact's own crystal and face, and the interface energy includes the heat of that reaction, as far as this thin cell and short search let it go", "the search could add or remove atoms at the chemical potentials given, as if from a reservoir, and the interface energy includes what that gained; had the two crystals been their only source, with pure elements left over or the alloy's proportions shifted, the same cells would give 1.01 J/m², or less if those elements reacted in turn"]}, "run_times": ["structure search with the learned potential PET-MAD, 3 runs (88 to 175 atoms): 375 to 1,026 s each on 16 vCPUs (AMD EPYC, Intel Xeon).", "r²SCAN relaxation in our DFT code, 3 runs (88 to 175 atoms): 103 to 375 s each on 16 vCPUs (AMD EPYC).", "r²SCAN single point in our DFT code (158 atoms): 1,348 s on 16 vCPUs (Intel Xeon).", "r²SCAN single point in our DFT code (175 atoms): 179 s on 60 vCPUs (Intel Xeon).", "r²SCAN single point in our DFT code (88 atoms): 145 s on 16 vCPUs (Intel Xeon)."]}